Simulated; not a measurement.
{"formula": "C30H24CoN4O8", "space_group": "P-1", "property": "magnetic ground state among collinear orders", "method": {"name": "r²SCAN+rVV10", "program": "dft", "known_error": "On insulators without a U in our tests, it told rightly whether a magnet has a net moment or is an antiferromagnet in 124 of 135, missed measured ordered moments by 0.4 μB on average, and gave an order to 9 of 22 that really have none. Its competing phases and elements may have used any of our builds. Put on one zero, their energies agreed within 0.13 meV per atom in nine of ten, but about one magnetic run in fifty ended in another state."}, "notes": ["The moments are spins alone, and a site's is that within a sphere whose radius is about 0.4 of its atom's shortest bond.", "A label such as N1 counts that element's sites, in the structure's order.", "Without a U, the gap in r²SCAN+rVV10 of a compound with moments on an open d shell can be several times too narrow."], "caution": "Some of these results are doubtful; see the notes after them.", "values": {"magnetic_order": "ferromagnetic", "kind_of_order_is_decided_in_this_method": false, "net_moment_μB_per_formula_unit": 3.0, "magnetisation_T": 0.055, "site_moments_μB": {"N1": 0.03, "Co": 2.6, "O3": 0.03}, "list_of_orders": [{"order": "spins opposed in none of the Co–Co pairs at 8.25 Å, none at 9.55 Å and all at 9.61 Å", "energy_meV_per_magnetic_atom": -0.5}, {"order": "spins opposed in all of the Co–Co pairs at 8.25 Å, none at 9.55 Å and all at 9.61 Å", "energy_meV_per_magnetic_atom": -0.4}, {"order": "spins opposed in none of the Co–Co pairs at 8.25 Å, all at 9.55 Å and none at 9.61 Å", "energy_meV_per_magnetic_atom": -0.4}, {"order": "spins opposed in all of the Co–Co pairs at 8.25 Å, all at 9.55 Å and none at 9.61 Å", "energy_meV_per_magnetic_atom": -0.4}, {"order": "parallel spins", "energy_meV_per_magnetic_atom": 0}]}, "structure": {"cell": {"a": 8.252, "b": 9.606, "c": 9.555, "alpha": 107.48, "beta": 103.76, "gamma": 109.13}, "sites": [["N", "2i", 0.007, 0.821, 0.8104], ["N", "2i", 0.186, 0.9249, 0.4713], ["H", "2i", 0.0677, 0.7364, 0.1685], ["H", "2i", 0.0671, 0.9221, 0.4034], ["H", "2i", 0.1649, 0.1508, 0.3629], ["H", "2i", 0.1765, 0.1652, 0.8556], ["H", "2i", 0.1812, 0.3705, 0.5842], ["H", "2i", 0.1812, 0.7743, 0.9639], ["H", "2i", 0.1886, 0.5541, 0.7577], ["H", "2i", 0.1755, 0.5301, 0.0579], ["H", "2i", 0.2803, 0.2312, 0.0412], ["H", "2i", 0.4119, 0.4898, 0.2351], ["H", "2i", 0.4482, 0.0857, 0.8563], ["H", "2i", 0.4613, 0.3476, 0.4774], ["Co", "1a", 0, 0, 0], ["C", "2i", 0.0012, 0.5664, 0.5644], ["C", "2i", 0.0906, 0.2211, 0.3414], ["C", "2i", 0.0984, 0.3457, 0.4656], ["C", "2i", 0.1026, 0.7374, 0.8403], ["C", "2i", 0.1041, 0.6123, 0.723], ["C", "2i", 0.1713, 0.7177, 0.2447], ["C", "2i", 0.2331, 0.6044, 0.1841], ["C", "2i", 0.25, 0.0219, 0.6282], ["C", "2i", 0.2463, 0.8123, 0.4078], ["C", "2i", 0.3671, 0.5812, 0.2836], ["C", "2i", 0.3823, 0.7918, 0.5101], ["C", "2i", 0.3942, 0.007, 0.7316], ["C", "2i", 0.4037, 0.1281, 0.2111], ["C", "2i", 0.4391, 0.6729, 0.4444], ["C", "2i", 0.4546, 0.8934, 0.6756], ["O", "2i", 0.1579, 0.1916, 0.9572], ["O", "2i", 0.1786, 0.1159, 0.674], ["O", "2i", 0.2399, 0.0197, 0.1555], ["O", "2i", 0.4595, 0.2504, 0.1826]], "relaxed_in": "r²SCAN+rVV10", "starting_structure": "a measured one from the Crystallography Open Database"}, "ground_state": {"method": "r²SCAN+rVV10", "program": "dft", "energy_above_hull_meV_per_atom": 169}, "notes_on_the_results": {"notes": ["By their coarse meshes of k-points, the list's energies can be several meV off.", "Its volume ends 5% smaller than in the measured structure from which it began. The calculation leaves out thermal and zero-point expansion.", "The magnetic order is undecided, since the lowest states are too close to rank with confidence. One of them has opposed spins and no net moment, and the values are for another. The spins lie 8.3 Å or more apart and hardly couple, so they would be paramagnetic at all but the lowest temperatures.", "No state is clearly lower than this one, of those found from nine collinear starts. The list's distances and energies, per Co, are from rougher runs with fewer k-points, on the structure relaxed from parallel spins. With the full k-points, and relaxed only where that promised a gain, the best other state lies 0.4 meV per Co lower. That is so slight that parallel spins are shown by convention. The gap depends on the order: in r²SCAN+rVV10 and on the same k-points, another state, with opposed spins and no net moment, has a gap that is 0.06 eV wider. The list leaves out further states, from 0.0 up.", "Other spin states of Co were relaxed from the one that is given, of a net 3 μB per Co, with any net moment held. They kept its symmetry, so another distortion could lower them. The state of 1 μB lies 164 meV per Co higher."]}}